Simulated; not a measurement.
{"formula": "Sc2Fe2B2C", "space_group": "C2/m", "property": "magnetic ground state among collinear orders", "method": {"name": "r²SCAN", "program": "dft", "known_error": "On metals of V to Ni other than oxides and halides in our tests, it told rightly whether a magnet has a net moment or is an antiferromagnet in 82 of 96, made strong magnets' net moments 14% too large on average, and gave moments to 13 of 22 that have no magnetic order. Its competing phases and elements may have used any of our builds. Put on one zero, their energies agreed within 0.13 meV per atom in nine of ten, but about one magnetic run in fifty ended in another state."}, "notes": ["The moments are spins alone, and a site's is that within a sphere whose radius is about 0.4 of its atom's shortest bond.", "r²SCAN puts the magnetic metals Cr, Fe and Co too low in energy beside many of their compounds, so one that has been made can seem unstable, most of all where that element is among its competing phases.", "Plain r²SCAN's moments in the antiferromagnetic metals that we tested were about right where the measured ones are large, but 1 to 2 μB too high where those are about 2 μB or less. Plain r²SCAN also gives moments, small or large, to many metals that have no magnetic order."], "values": {"magnetic_order": "antiferromagnetic", "kind_of_order_is_decided_in_this_method": false, "net_moment_μB_per_formula_unit": 0.0, "site_moments_μB": {"Fe": [0.26, -0.26]}}, "structure": {"cell": {"a": 9.807, "b": 3.408, "c": 6.045, "beta": 127.53}, "sites": [["Sc", "4i", 0.4358, 0, 0.6856], ["Fe", "4i", 0.2095, 0, 0.1034], ["B", "4i", 0.1708, 0, 0.7309], ["C", "2a", 0, 0, 0]], "relaxed_in": "r²SCAN", "starting_structure": "a calculated one from the Alexandria database"}, "ground_state": {"method": "r²SCAN", "program": "dft", "energy_above_hull_meV_per_atom": 134}, "notes_on_the_results": {"notes": ["The magnetic order is undecided, since the lowest states are too close to rank with confidence. The values are for one of them. Spins are parallel out to 3.41 Å, and opposed in all of the Fe–Fe pairs at 3.49 Å and in none at 4.68 Å. The spins form (1 0 −1) layers 1.3 to 1.7 Å apart, two up and two down. DFT often gives a metal weak moments that the real one lacks, so this one's may not be real.", "This is the lowest state found from 18 collinear starts. With the two compared states relaxed and with the full k-points, this state lies 0.5 meV per Fe below the state without moments."]}}